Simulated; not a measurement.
{"formula": "Sc2Re3Si4", "space_group": "P4_12_12", "property": "electric field gradients and quadrupole couplings", "method": {"name": "r²SCAN", "program": "dft", "known_error": "In our tests on 74 crystals, 83 quadrupole couplings of various elements lay typically 10% from the measured ones, and within 25% four times in five, though small ones can be far off."}, "notes": ["The gradients are for atoms at rest. Vzz is the tensor's principal value of largest size. A coupling is the size of eQVzz/h, for the isotope's tabulated quadrupole moment Q (Stone, IAEA, INDC(NDS)-0833, 2021). A site's number counts its element's sites in the structure's order. The gradients are calculated with harder PAW data than usual, which can change the gradients at elements other than Re by about a tenth.", "Spin–orbit coupling is left out, which can move the gradients at and beside Re. In our tests it moved some heavy elements' by next to nothing, and Bi's in Bi₂Se₃ by over half."], "caution": "Some of these results are doubtful; see the notes after them.", "structure": {"cell": {"a": 6.594, "c": 12.404}, "sites": [["Sc", "8b", 0.0076, 0.3427, 0.2187], ["Re", "4a", 0.1682, 0.1682, 0], ["Re", "8b", 0.0188, 0.1855, 0.617], ["Si", "8b", 0.0263, 0.2774, 0.8117], ["Si", "8b", 0.1208, 0.8045, 0.9309]], "relaxed_in": "r²SCAN", "starting_structure": "a calculated one from the Materials Project"}, "values": {"sites": {"Sc": {"Vzz_1e21_V_per_m2": -1.98, "asymmetry": 0.46, "isotope": "45Sc", "quadrupole_coupling_size_MHz": 10.6, "highest_NQR_line_MHz": 2.21}, "Re1": {"Vzz_1e21_V_per_m2": -9.84, "asymmetry": 0.48, "Vzz_axis": "at 51° to its shortest bond (to Si)", "isotope": "187Re", "quadrupole_coupling_size_MHz": 462, "highest_NQR_line_MHz": 133}, "Re2": {"Vzz_1e21_V_per_m2": 14.9, "asymmetry": 0.62, "Vzz_axis": "at 66° to its shortest bond (to Si)", "isotope": "187Re", "quadrupole_coupling_size_MHz": 699, "highest_NQR_line_MHz": 197}, "Si1": {"Vzz_1e21_V_per_m2": -1.87, "asymmetry": 0.63}, "Si2": {"Vzz_1e21_V_per_m2": -3.58, "asymmetry": 0.57}}}, "ground_state": {"method": "r²SCAN", "program": "dft", "energy_above_hull_meV_per_atom": 0, "magnetic_order": "none"}, "notes_on_the_results": {"notes": ["By Löwdin's projections, Re1's d orbitals hold 6.26 electrons, and dxy + dx²−y² − (dxz + dyz)/2 − dz² is −0.13, with z along the axis of Vzz; Re2's d orbitals hold 6.35 electrons, and dxy + dx²−y² − (dxz + dyz)/2 − dz² is +0.04, with z along the axis of Vzz. These counts move charge from anions to cations, so they compare only between sites with like neighbours, and to about 0.03 electron. A positive imbalance makes Vzz more positive, but uneven p orbitals, which aren't counted, often outweigh it.", "At Sc, Si1 and Si2, a coarser mesh of k-points may change the gradient by up to a quarter, or by 0.04 × 10²¹ V/m² where it is small."]}, "run_times": {"this_property": ["r²SCAN single point with electric field gradients, 2 runs (36 atoms, 800 eV cutoff): 97 s (100 k-points) and 4.9 min (192 k-points) on 16 vCPUs (Intel Xeon).", "r²SCAN single point (36 atoms, 192 k-points): 81 s on 16 vCPUs (Intel Xeon).", "Together these used 2.1 vCPU-hours."]}}